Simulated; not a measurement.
{"formula": "C8H4F3N", "space_group": "P2_1/c", "property": "band gap", "method": {"name": "HSE06, without phonons or spin–orbit coupling, but for the values that name the coupling", "program": "dft", "known_error": "In our tests on crystals of molecules or rare-gas atoms, HSE06's gap was 2 to 4.6 eV narrower than our G₀W₀'s and 3.8 narrower than one measured band gap, though 0.3 above one edge of absorption."}, "notes": ["HSE06's band edges were sought on its k-mesh, at points where the ground state's bands lie at or near their edges, and where its own levels pointed to a narrower gap. So a place that symmetry doesn't fix is usually taken from those bands, and is only rough.", "Coordinates of k are in the reciprocal axes of the conventional cell."], "values": {"band_gap_eV": 4.77, "gap_type": "direct", "valence_top_at": "near k = (0.5, 0.36, 0)", "conduction_bottom_at": "near k = (0.5, 0.36, 0)", "least_direct_gap_eV": 4.77, "band_gap_with_spin_orbit_eV": 4.77}, "structure": {"cell": {"a": 7.926, "b": 5.893, "c": 15.403, "beta": 109.05}, "sites": [["C", "4e", 0.1589, 0.2392, 0.071], ["C", "4e", 0.1654, 0.1869, 0.4162], ["C", "4e", 0.2034, 0.1166, 0.5075], ["C", "4e", 0.2115, 0.0487, 0.3549], ["C", "4e", 0.2838, 0.5937, 0.037], ["C", "4e", 0.2931, 0.6593, 0.8847], ["C", "4e", 0.3274, 0.7315, 0.9747], ["C", "4e", 0.3415, 0.6936, 0.317], ["H", "4e", 0.0982, 0.1528, 0.894], ["H", "4e", 0.1837, 0.1012, 0.2842], ["H", "4e", 0.3106, 0.6482, 0.1074], ["H", "4e", 0.3877, 0.6049, 0.4966], ["N", "4e", 0.1241, 0.1209, 0.1226], ["F", "4e", 0.1957, 0.6113, 0.2517], ["F", "4e", 0.4359, 0.6915, 0.7728], ["F", "4e", 0.4404, 0.5131, 0.3572]], "relaxed_in": "r²SCAN+rVV10", "starting_structure": "a measured one from the Crystallography Open Database"}, "ground_state": {"method": "r²SCAN+rVV10", "program": "dft", "energy_above_hull_meV_per_atom": 314, "band_gap_eV": 3.99, "magnetic_order": "none"}, "notes_on_the_results": {"notes": ["The valence bands are as high at the zone-boundary point k = (0.5, 0.5, 0), to within 0.01 eV.", "Spin–orbit coupling doesn't change the gap in r²SCAN on this structure, and so is taken not to change HSE06's.", "The remaining notes are on the crystal's structure and ground state.", "Its volume ends 7% smaller than in the measured structure from which it began. The calculation leaves out thermal and zero-point expansion."]}, "run_times": {"this_property": ["HSE06 single point with band energies (64 atoms, 8 k-points, bands at 6 k-points): 40 s on 16 vCPUs (Intel Xeon).", "r²SCAN single point, 2 runs (64 atoms): 9 s (18 k-points) and 19 s (60 k-points) on 16 vCPUs (AMD EPYC).", "r²SCAN single point with band energies, 3 runs (64 atoms, 18 k-points): from 25 s (bands at 42 k-points) to 37 s (bands at 89 k-points) on 16 vCPUs (AMD EPYC), summing to 88 s.", "r²SCAN+SOC single point with band energies (64 atoms, 18 k-points, with a search for the band edges over many further k-points): 53 s on 16 vCPUs (Intel Xeon).", "Together these used 56 vCPU-minutes.", "Of these, the runs added for a study of the band edges with spin–orbit coupling (methods run: r²SCAN, r²SCAN+SOC) used 45 vCPU-minutes.", "A calculation may also rest on runs that weren't added for it."]}}